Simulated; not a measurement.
{"material": "amorphous Sn₅₄Ga₂₁Al₁₃In₁₂ oxide", "family": "amorphous oxide semiconductors", "design": {"base": "Sn", "second": "In", "second_percent": 12, "third": "Ga", "third_percent": 21, "fourth": "Al", "fourth_percent": 13}, "nominal_atomic_percent": {"Al": 4.69, "Ga": 7.58, "In": 4.33, "O": 63.9, "Sn": 19.49}, "method": "One cell of this glass, which learned potentials quenched from the melt and DFT then relaxed. One cell's values scatter about the glass's. Springs kept the hot anions from pairing. So fast a quench leaves more disorder than a real glass has, and the composition may really crystallise or unmix. VASP then calculated the cells in r²SCAN+rVV10 at one k-point, without spin. A cell counts as relaxed if no force is over 0.15 eV/Å. A learned potential proposes how the ions follow a strain or a field, and directions in which it slides are pinned. That can leave one cell's modulus a fifth too high. The moduli are Voigt's averages, an upper bound. Neighbours are counted within 1.32 times the cation's usual distance to its three nearest anions, and their means are over the cations. The mean bond length averages each kind of bond's median. The formation energy is from the elements' crystals and molecules, whose runs had their own cutoff and k-meshes, with no correction. The electrons' responses are plain r²SCAN's. ε∞ is from our DFT code, by perturbation theory on a 3×3×3 mesh, with the cells as VASP had relaxed them. The ions' part of κ is VASP's, with Born charges from a finite field at one k-point. The spectrum is VASP's, of independent electrons on a 3×3×3 mesh, with the empty bands raised by HSE06's shift. Tauc's line is fitted where α is 30,000 to 200,000 per cm, and no gap is given where it ends well below the cells' lowest transitions. The index is at 633 nm, from our DFT code's ε∞, with that spectrum's dispersion.", "check_against_measurements": {"summary": "Against measurements on dense films and bulk glasses of oxides and oxynitrides, this method's mean error, and its root-mean-square error in a change, were: density 1% low and 5% (45 cases); Young's modulus 18% low and 21% (29 cases); index 1% high and 3% (34 cases); dielectric constant κ 3% low and 37% (76 cases); Tauc gap 13% low and 23% (31 cases, and 1 with no value). Over amorphous materials of all sorts, they were 1% high and 2% for 50 bond lengths, and 1% high and 13% for 53 coordination numbers. No formation energy or thermal conductivity was compared. Those cases had ε∞ from VASP's finite field at one k-point, so the index and κ with our DFT code's ε∞ haven't been compared with measurements.", "properties": {"density": {"bar": "met", "least_change_taken_as_resolved": "12%"}, "Young's modulus": {"bar": "missed, with an error in a change of 21% (23% among films), against a bar of 11% and 64% for predicting no change", "least_change_taken_as_resolved": "26%"}, "refractive index": {"bar": "missed, with an error in a change of 4.1% among films, against a bar of 3.5% and 19% for predicting no change", "least_change_taken_as_resolved": "7%"}, "dielectric constant κ": {"bar": "missed, with an error in a change of 37% (45% among films), against a bar of 15% and 90% for predicting no change", "least_change_taken_as_resolved": "57%"}, "mean bond length": {"bar": "missed, with an error in a change of 2.7% among films, against a bar of 2% and 22% for predicting no change", "least_change_taken_as_resolved": "4%"}, "mean coordination number": {"bar": "missed, with an error in a change of 13% (15% among films), against a bar of 10% and 69% for predicting no change", "least_change_taken_as_resolved": "17%"}}}, "atoms_in_the_cell": {"Al": 4, "Ga": 7, "In": 5, "O": 62, "Sn": 19}, "density_g_per_cm3": 6.264, "youngs_modulus_gpa": 141.452, "mean_coordination": 5.543, "mean_bond_length_angstrom": 2.036, "formation_energy_ev_per_atom": -1.964, "static_dielectric_constant": 14.982, "refractive_index": 2.082, "bulk_modulus_gpa": 125.855, "shear_modulus_gpa": 53.879, "electronic_dielectric_constant": 4.145, "hse06_gap_between_levels_at_gamma_ev": 2.473, "failures": [], "structure_from_the_learned_potential": {"cubic_cell_side_angstrom": 10.568, "positions_angstrom": {"Al": [[5.128, 3.632, 0.757], [4.997, 9.53, 7.715], [5.828, 2.457, 3.148], [3.772, 3.228, 5.046]], "Ga": [[0.921, 2.566, 6.221], [6.187, 4.968, 5.037], [10.141, 5.692, 10.063], [6.182, 8.414, 3.102], [4.589, 5.939, 2.825], [6.108, 1.992, 6.685], [8.979, 7.112, 4.344]], "In": [[7.968, 0.323, 1.528], [4.913, 0.955, 10.044], [5.244, 4.296, 8.301], [9.826, 8.322, 1.004], [7.672, 0.03, 8.785]], "O": [[9.659, 3.206, 5.888], [6.593, 3.139, 4.809], [6.981, 1.43, 10.399], [8.928, 6.825, 2.409], [6.02, 6.762, 1.906], [3.974, 9.94, 6.17], [3.733, 7.593, 0.411], [0.83, 3.927, 7.491], [3.697, 10.438, 0.838], [1.686, 8.678, 6.75], [1.273, 2.256, 10.492], [7.567, 8.475, 4.299], [5.866, 9.386, 9.461], [4.491, 7.747, 7.645], [9.551, 7.425, 9.584], [7.448, 0.983, 5.95], [9.206, 1.698, 8.867], [10.375, 5.768, 4.818], [2.062, 3.655, 5.038], [1.258, 0.815, 5.56], [2.267, 9.509, 3.623], [6.727, 9.15, 1.466], [5.853, 5.561, 6.697], [4.07, 2.958, 9.769], [9.101, 4.423, 0.575], [9.114, 4.787, 8.685], [3.305, 5.087, 8.264], [8.928, 9.947, 10.368], [5.707, 0.703, 7.974], [3.505, 10.169, 8.765], [0.961, 9.763, 0.624], [4.761, 9.657, 3.45], [6.338, 4.161, 10.145], [0.79, 10.232, 8.604], [10.03, 8.655, 4.984], [9.363, 3.45, 3.108], [4.568, 3.01, 6.572], [4.038, 4.942, 1.244], [4.541, 4.599, 4.164], [1.459, 4.432, 2.353], [6.393, 3.926, 2.185], [7.663, 5.578, 4.188], [6.601, 6.664, 9.348], [9.455, 0.629, 4.652], [1.802, 7.703, 9.197], [9.024, 9.505, 7.507], [2.751, 6.662, 5.469], [4.817, 2.057, 1.642], [7.005, 3.195, 7.778], [1.469, 1.299, 2.788], [9.6, 1.653, 1.105], [0.545, 6.718, 0.992], [6.588, 9.025, 6.837], [0.564, 6.49, 7.427], [7.206, 1.351, 3.134], [9.596, 9.732, 2.483], [1.332, 4.884, 10.098], [5.111, 7.228, 4.228], [4.291, 1.86, 4.059], [2.768, 6.591, 2.885], [2.226, 1.933, 7.618], [8.501, 6.686, 6.517]], "Sn": [[2.599, 9.159, 10.288], [0.417, 2.827, 1.853], [8.043, 3.232, 9.542], [1.642, 5.457, 4.169], [6.735, 7.15, 7.447], [3.616, 8.482, 4.776], [8.146, 4.966, 2.297], [2.33, 5.952, 0.937], [0.02, 8.336, 8.065], [10.52, 0.706, 10.115], [3.46, 0.549, 2.718], [2.242, 10.564, 7.141], [8.429, 2.298, 4.56], [9.823, 5.085, 6.808], [5.806, 7.834, 0.166], [0.409, 10.216, 3.875], [2.162, 3.435, 8.975], [8.308, 9.742, 5.639], [2.655, 6.86, 7.521]]}}, "structure_relaxed_by_dft": {"cubic_cell_side_angstrom": 10.54, "positions_angstrom": {"Al": [[5.106, 3.61, 0.765], [4.986, 9.51, 7.683], [5.792, 2.452, 3.164], [3.744, 3.204, 5.052]], "Ga": [[0.91, 2.551, 6.206], [6.145, 4.976, 5.017], [10.117, 5.681, 10.031], [6.178, 8.376, 3.088], [4.583, 5.908, 2.799], [6.079, 2.004, 6.658], [8.964, 7.089, 4.336]], "In": [[7.941, 0.331, 1.522], [4.896, 0.954, 10.004], [5.249, 4.312, 8.31], [9.781, 8.306, 1.0], [7.66, 0.052, 8.74]], "O": [[9.623, 3.195, 5.878], [6.555, 3.13, 4.823], [6.957, 1.43, 10.37], [8.898, 6.819, 2.396], [6.039, 6.712, 1.882], [3.968, 9.918, 6.142], [3.744, 7.575, 0.408], [0.838, 3.925, 7.472], [3.698, 10.408, 0.837], [1.686, 8.647, 6.727], [1.277, 2.252, 10.467], [7.551, 8.448, 4.293], [5.864, 9.348, 9.415], [4.479, 7.732, 7.6], [9.513, 7.411, 9.553], [7.436, 0.984, 5.945], [9.2, 1.703, 8.831], [10.361, 5.757, 4.805], [2.041, 3.632, 5.017], [1.254, 0.798, 5.537], [2.262, 9.465, 3.606], [6.722, 9.119, 1.449], [5.835, 5.551, 6.687], [4.064, 2.946, 9.754], [9.082, 4.41, 0.579], [9.084, 4.776, 8.656], [3.307, 5.087, 8.281], [8.902, 9.923, 10.328], [5.682, 0.703, 7.949], [3.497, 10.128, 8.739], [0.96, 9.741, 0.636], [4.755, 9.617, 3.433], [6.336, 4.143, 10.153], [0.786, 10.198, 8.579], [10.017, 8.634, 4.972], [9.329, 3.448, 3.097], [4.533, 3.029, 6.584], [4.02, 4.928, 1.222], [4.498, 4.564, 4.142], [1.454, 4.431, 2.344], [6.352, 3.923, 2.207], [7.651, 5.554, 4.189], [6.559, 6.608, 9.306], [9.433, 0.638, 4.623], [1.803, 7.671, 9.186], [9.004, 9.481, 7.471], [2.747, 6.63, 5.458], [4.783, 2.055, 1.662], [6.985, 3.19, 7.774], [1.467, 1.302, 2.775], [9.559, 1.666, 1.087], [0.543, 6.717, 0.999], [6.572, 9.01, 6.802], [0.562, 6.465, 7.423], [7.175, 1.353, 3.13], [9.563, 9.718, 2.474], [1.323, 4.867, 10.073], [5.118, 7.177, 4.222], [4.273, 1.831, 4.079], [2.765, 6.593, 2.871], [2.221, 1.918, 7.605], [8.486, 6.677, 6.501]], "Sn": [[2.594, 9.134, 10.27], [0.41, 2.829, 1.84], [8.035, 3.223, 9.527], [1.652, 5.437, 4.152], [6.723, 7.141, 7.419], [3.617, 8.444, 4.763], [8.104, 4.968, 2.284], [2.323, 5.951, 0.922], [0.016, 8.312, 8.034], [10.498, 0.703, 10.09], [3.451, 0.542, 2.712], [2.237, 10.531, 7.119], [8.4, 2.302, 4.546], [9.798, 5.069, 6.786], [5.807, 7.806, 0.156], [0.413, 10.188, 3.856], [2.167, 3.425, 8.95], [8.293, 9.727, 5.61], [2.649, 6.835, 7.507]]}}, "run_times": ["r²SCAN response to a field in our DFT code, 4 runs (97 atoms): 24 to 33 s each on one H100."]}